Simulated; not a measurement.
{"formula": "Mo2NiB2", "space_group": "Immm", "property": "surface energy and work function", "of": {"face": "(0 0 1)", "terminations": ["Mo, with Mo at 0.71 Å beneath it as cut", "NiB2, with Mo at 1.41 Å beneath it as cut"]}, "method": {"name": "r²SCAN on a slab", "program": "dft", "known_error": "In our r²SCAN tests, work functions were 0.2 eV too low on average and up to 0.7 (37 faces of 16 crystals), and five elements' mean surface energies within 21% of measurement; compounds' are untested."}, "notes": ["The slab has no spin, so any moment that Ni would take up at the face is left out.", "The surface stress is rough: in our test on one face of a metal, it went from 0.8 to 1.9 N/m with the mesh and the thickness.", "The cut breaks 41.6 Mo–B (2.32 to 2.52 Å), 27.7 Mo–Ni (2.65 to 2.67 Å) and 6.9 Mo–Mo (2.83 Å) bonds per nm², for the two new faces together.", "The slab's two sides differ, so its energy and stress are their means, and any pair of numbers is in the order of the terminations.", "The slab is bare and stoichiometric. A learned potential (PET-OMat) chose its cut and starting positions, from which r²SCAN relaxed it, with its middle held. A reconstruction may have been missed, and no other thickness was tried."], "structure": {"cell": {"a": 3.178, "b": 4.54, "c": 7.079}, "sites": [["Mo", "4i", 0, 0, 0.3004], ["Ni", "2b", 0, 0.5, 0.5], ["B", "4g", 0, 0.297, 0]], "relaxed_in": "r²SCAN", "starting_structure": "a measured one from the Crystallography Open Database", "slab": {"atoms": 20, "thickness_A": 14.2, "surface_cell": {"a": 3.18, "b": 4.54, "gamma": 90.0}}}, "values": {"mean_surface_energy_J_per_m2": 3.65, "work_function_eV": [4.57, 5.13], "mean_tensile_surface_stress_averaged_over_directions_N_per_m": 3.2, "outer_atoms_move_out_from_slab_middle_A": [{"Mo": -0.14}, {"B": -0.17, "Ni": -0.06}]}, "ground_state": {"method": "r²SCAN", "program": "dft", "energy_above_hull_meV_per_atom": 0, "magnetic_order": "none"}, "notes_on_the_results": {"notes": ["Another cut of this face gives 3.83 J/m², as the mean of its two sides."]}, "run_times": {"this_property": ["The learned potential PET-OMat, first guess at the structure, which DFT may not use (5 atoms): 8 s on 4 vCPUs (Intel Xeon).", "The learned potential PET-OMat, screening and relaxations of candidate slabs, 3 runs (at most 112 atoms): from 37 s (1 face) to 1.9 min (12 faces) on 16 vCPUs (AMD EPYC), summing to 3.2 min.", "r²SCAN relaxation in a fixed cell, 5 runs (cell with vacuum, 5 steps): from 23 s (20 atoms, 96 k-points) to 68 s (40 atoms, 60 k-points) on 16 vCPUs, summing to 4.2 min.", "r²SCAN single point, 5 runs: from 34 s (10 atoms, 2,023 k-points) to 3.3 min (30 atoms, 130 k-points, cell with vacuum) on 4 vCPUs, summing to 9.4 min.", "r²SCAN single point, 5 runs: from 7 s (5 atoms, 17×17×17 k-mesh) to 48 s (40 atoms, 102 k-points, cell with vacuum) on 16 vCPUs (AMD EPYC), summing to 2.5 min.", "Together these used 3.3 vCPU-hours.", "These runs were for 5 cuts of its faces together."]}}